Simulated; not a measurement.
{"formula": "K3YV2O8", "space_group": "P-3m1", "property": "surface energy and band edges", "of": {"face": "(0 1 -1 1)", "termination": "half a plane of K3O2, with O at 1.42 Å beneath it as cut"}, "method": {"name": "r²SCAN on a slab", "program": "dft"}, "notes": ["The cut leaves half of one plane on each side, and a face that ends in a whole plane can have very different values.", "The cut breaks 29.7 K–O (2.96 to 3.42 Å) and 3.7 Y–O (2.24 Å) bonds per nm², for the two new faces together.", "The slab is bare and stoichiometric. A learned potential (PET-OMat) chose its cut and starting positions, from which r²SCAN relaxed it, with its middle held.", "The remaining notes are on the crystal's structure and ground state.", "A real form can lie above another if it is made at high pressure or temperature. DFT can also misrank two forms, as r²SCAN puts rutile above anatase, and hcp Co above bcc.", "In a chromate or an alkali metal's vanadate, the gap in r²SCAN can be too wide, as four were by 15 to 23% in our tests."], "caution": "Some of these results are doubtful; see the notes after them.", "values": {"surface_energy_J_per_m2": null, "ionisation_energy_eV": null, "electron_affinity_eV": null}, "structure": {"cell": {"a": 5.919, "c": 7.523}, "sites": [["K", "1a", 0, 0, 0], ["K", "2d", "1/3", "2/3", 0.3178], ["Y", "1b", 0, 0, 0.5], ["V", "2d", "1/3", "2/3", 0.7608], ["O", "2d", "1/3", "2/3", 0.9794], ["O", "6i", 0.1751, 0.8249, 0.679]], "relaxed_in": "r²SCAN", "starting_structure": "a measured one from the Crystallography Open Database", "slab": {"atoms": 140, "thickness_A": 21.2, "surface_cell": {"a": 9.57, "b": 11.84, "gamma": 72.0}}}, "ground_state": {"method": "r²SCAN", "program": "dft", "energy_above_hull_meV_per_atom": 6, "magnetic_order": "none"}, "notes_on_the_results": {"notes": ["More than 3.5 Å below the face, neighbouring atoms move 0.6 Å against each other as the slab relaxes, so it may no longer be a piece of this crystal. So its figures are unreliable, and none is given as a value.", "The remaining notes are on the crystal's structure and ground state.", "The crystal lies 6 meV per atom above another structure of this formula, one built by analogy with a form of K₃NdV₂O₈, in space group P2_1/m."], "on_the_method": {"known_error": "None applies, since it gives no value."}}, "run_times": {"this_property": ["The learned potential PET-OMat, first guess at the structure, which DFT may not use (14 atoms): 8 s on 4 vCPUs (Intel Xeon).", "The learned potential PET-OMat, screening and relaxations of candidate slabs, 3 runs (at most 128 atoms): from 2.9 min (1 face) to 15 min (12 faces) on 16 vCPUs (AMD EPYC), summing to 22 min.", "r²SCAN relaxation in a fixed cell, 5 runs (cell with vacuum): from 25 s (56 atoms, 6 k-points, 5 steps) to 5.3 min (140 atoms, 4 k-points, 16 steps) on 16 vCPUs, summing to 8.3 min.", "r²SCAN relaxation in a fixed cell (56 atoms, 6 k-points, cell with vacuum, 5 steps): 57 s on 4 vCPUs (Intel Xeon 6975P-C).", "r²SCAN single point, 5 runs (cell with vacuum): from 18 s (56 atoms, 6 k-points) to 1.7 min (140 atoms, 6 k-points) on 16 vCPUs, summing to 4.8 min.", "r²SCAN single point, 6 runs: from 9 s (28 atoms, 32 k-points) to 87 s (56 atoms, 8 k-points, cell with vacuum) on 4 vCPUs, summing to 4.5 min.", "r²SCAN single point with band energies, 3 runs (cell with vacuum): from 2.6 min (84 atoms, 8 k-points, bands at 18 k-points) to 4.3 min (140 atoms, 6 k-points, bands at 14 k-points) on 16 vCPUs (Intel Xeon), summing to 9.6 min.", "r²SCAN single point with band energies (14 atoms, 36 k-points, bands at 1 k-point): 14 s on 4 vCPUs (Intel Xeon).", "HSE06 single point with band energies (14 atoms, 36 k-points, bands at 2 k-points): 22 s on 16 vCPUs (Intel Xeon).", "HSE06 single point, 2 runs (56 atoms, cell with vacuum): 77 s (3 k-points) and 2.3 min (6 k-points) on 16 vCPUs (Intel Xeon).", "Together these used 13 vCPU-hours.", "These runs were for 3 cuts of its faces together."]}}